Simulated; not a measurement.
{"formula": "Cr2SiO4", "space_group": "Fddd", "property": "the elastic constants, and the bulk, shear and Young's moduli", "method": {"name": "small strains, starting from the crystal as relaxed in PBE", "program": "our DFT code", "run_in": "PBE", "as_run": ["Our DFT code strained the relaxed crystal, in PBE."], "by_quantity": ["bulk modulus: PBE, Hill's mean"], "in_general": "The cell is strained slightly along each independent direction, its atoms are relaxed, and the elastic constants are read from the stresses, in the ground state's own method and magnetic order. The moduli are Hill's means for a dense polycrystal at 0 K. They say how a perfect crystal gives at first, and nothing of when it yields or breaks. Our DFT code, VASP or ABINIT gives the forces and stresses, and our own scripts fit the constants to them. Outside our DFT code they also relax the atoms, and they correct VASP's stress for its cutoff."}, "notes": ["Our DFT code strained the relaxed crystal, in PBE."], "caution": "Some of these results are doubtful; see the notes after them.", "structure": {"origin_choice": 2, "cell": {"a": 5.746, "b": 9.973, "c": 11.039}, "sites": [["Cr", "16f", 0.125, 0.5034, 0.125], ["Si", "8a", 0.125, 0.125, 0.125], ["O", "32h", 0.0472, 0.2732, 0.451]], "relaxed_in": "PBE", "starting_structure": "a measured one from the Crystallography Open Database"}, "values": {"bulk_modulus_in_GPa": 98, "shear_modulus_in_GPa": 57, "Young's_modulus_in_GPa": 144}, "notes_on_the_results": {"notes": ["Elastic constants in GPa (atoms relaxed under strains of about 1%, x along a and y in the plane of a and b): C₁₁ = 301, C₁₂ = 43.4, C₁₃ = 149, C₂₂ = 66.3, C₂₃ = 58.4, C₃₃ = 318, C₄₄ = 45.0, C₅₅ = 81.8, C₆₆ = 49.7.", "A polycrystal, by Hill's mean: bulk modulus 98.2 GPa, shear modulus 57.5 GPa, Young's modulus 144 GPa, Poisson's ratio 0.26. The crystal is so anisotropic that the mean is only a rough guide, since Reuss's and Voigt's bounds put the bulk modulus between 64.4 and 132 GPa."]}, "run_times": {"this_calculation": ["Our DFT code, PBE relaxation in a fixed cell for the elastic constants, 7 runs (14 atoms, 5×5×5 k-mesh, spin-polarised): from 6 s (1 step) to 38 s (5 steps) on 16 vCPUs, summing to 2.4 min."]}}